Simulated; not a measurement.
{"formula": "Li5AgS3", "space_group": "C2/c", "property": "electric field gradients and quadrupole couplings", "method": {"name": "r²SCAN", "program": "dft", "known_error": "In our tests on 74 crystals, 83 quadrupole couplings of various elements lay typically 10% from the measured ones, and within 25% four times in five, though small ones can be far off."}, "notes": ["The gradients are for atoms at rest. Vzz is the tensor's principal value of largest size. A coupling is the size of eQVzz/h, for the isotope's tabulated quadrupole moment Q (Stone, IAEA, INDC(NDS)-0833, 2021). A site's number counts its element's sites in the structure's order.", "The remaining notes are on the crystal's structure and ground state.", "r²SCAN puts Cu's and Ag's filled d levels too high, so such a compound's gap is typically 0.6 to 1.1 eV too narrow, and can close."], "caution": "Some of these results are doubtful; see the notes after them.", "values": {"sites": {"Li1": {"Vzz_1e21_V_per_m2": -0.031, "asymmetry": 0.44, "Vzz_axis": "along c", "isotope": "7Li", "quadrupole_coupling_size_MHz": 0.03, "highest_NQR_line_MHz": 0.016}, "Li2": {"Vzz_1e21_V_per_m2": 0.02, "asymmetry": 0.77, "Vzz_axis": "towards a neighbouring S", "isotope": "7Li", "quadrupole_coupling_size_MHz": 0.019, "highest_NQR_line_MHz": 0.01}, "Li3": {"Vzz_1e21_V_per_m2": 0.011, "asymmetry": 0.92, "Vzz_axis": "at 80° to its shortest bond (to S)", "isotope": "7Li", "quadrupole_coupling_size_MHz": 0.01, "highest_NQR_line_MHz": 0.006}, "Ag": {"Vzz_1e21_V_per_m2": 2.79, "asymmetry": 0.87}, "S1": {"Vzz_1e21_V_per_m2": 6.79, "asymmetry": 0.02, "isotope": "33S", "quadrupole_coupling_size_MHz": 11.4, "highest_NQR_line_MHz": 5.7}, "S2": {"Vzz_1e21_V_per_m2": 3.76, "asymmetry": 0.18, "isotope": "33S", "quadrupole_coupling_size_MHz": 6.3, "highest_NQR_line_MHz": 3.17}}}, "structure": {"cell": {"a": 12.987, "b": 5.799, "c": 8.169, "beta": 108.37}, "sites": [["Li", "4e", 0, 0.2374, 0.25], ["Li", "8f", 0.1644, 0.257, 0.5855], ["Li", "8f", 0.1663, 0.2453, 0.0801], ["Ag", "4e", 0, 0.7244, 0.25], ["S", "4a", 0, 0, 0], ["S", "8f", 0.1737, 0.4849, 0.3365]], "relaxed_in": "r²SCAN", "starting_structure": "a calculated one from the Alexandria database"}, "ground_state": {"method": "r²SCAN", "program": "dft", "energy_above_hull_meV_per_atom": 17, "magnetic_order": "none"}, "notes_on_the_results": {"notes": ["Where the asymmetry is near 1, Vzz's sign and axis say little."]}, "run_times": {"this_property": ["r²SCAN single point with electric field gradients (18 atoms, 135 k-points): 7 s on 16 vCPUs (Intel Xeon)."]}}